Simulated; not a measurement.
{"formula": "FeMoO4", "space_group": "C2/m", "property": "altermagnetism and spin splitting", "method": {"name": "r²SCAN+U (U = 2.5 eV on Fe and 2.7 eV on Mo)", "program": "dft", "known_error": "Its classing of a given order agreed with a second analysis for all 137 antiferromagnets in our tests, so it is as sure as the calculated order and structure."}, "notes": ["The remaining notes are on the crystal's structure and ground state.", "In our tests on oxides, the gap in r²SCAN with a U missed measured ones by 0.5 eV on average, and was about as often too wide as too narrow.", "r²SCAN+U can choose the wrong magnetic order, or give one to a crystal that really has none."], "caution": "The crystal's structure or ground state is in some doubt; see the notes after the results.", "values": {"is_altermagnet": false, "largest_spin_moment_within_a_sphere_μB": 3.46}, "structure": {"cell": {"a": 10.35, "b": 9.374, "c": 7.111, "beta": 106.38}, "sites": [["Fe", "4g", 0, 0.1822, 0], ["Fe", "4i", 0.2042, 0, 0.3569], ["Mo", "4h", 0, 0.2483, 0.5], ["Mo", "4i", 0.2669, 0, 0.8995], ["O", "4i", 0.1406, 0, 0.0371], ["O", "4i", 0.1934, 0, 0.6436], ["O", "8j", 0.0428, 0.153, 0.3041], ["O", "8j", 0.1365, 0.3461, 0.0367], ["O", "8j", 0.139, 0.3549, 0.6068]], "relaxed_in": "r²SCAN+U (U = 2.5 eV on Fe and 2.7 eV on Mo)", "starting_structure": "a calculated one from the Materials Project"}, "ground_state": {"method": "r²SCAN+U", "program": "dft", "energy_above_hull_meV_per_atom": 19, "magnetic_order": "antiferromagnetic"}, "notes_on_the_results": {"notes": ["In the calculated order, spins are parallel out to 5.09 Å, and opposed in all of the Fe2–Fe2 pairs at 5.18 Å and in all of the Fe1–Fe1 pairs at 5.33 Å. An element's sites are numbered as they come in the structure. The real crystal's pattern can be another.", "It isn't an altermagnet, since a translation takes one spin's atoms to the other's, which makes the two spins' bands the same at every k-point. None of the orders that were searched is one.", "The remaining notes are on the crystal's structure and ground state.", "Another structure of this formula, one built by analogy with a form of MnMoO₄, in space group P2/c, lies 11 meV per atom below the crystal."]}}